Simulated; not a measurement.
{"material": "amorphous Ge₀.₇Er₀.₃O₁.₈₅ on GaN", "family": "amorphous insulators on GaN and silicon carbide", "design": {"channel": "GaN", "host": "Ge", "guest": "Er", "share": 0.3, "nitrogen": 0}, "what": "one periodic stack of amorphous Ge₀.₇Er₀.₃O₁.₈₅ and GaN(0001), with two interfaces", "formula": "Er12Ga120Ge28H18N120O83", "method": "Quenched from the melt with the learned potential PET-MAD, and partly relaxed in r²SCAN (our DFT code) with the channel's inner planes held. The barriers use this stack's line-up, HSE06 edges for the channel, and dielectric-dependent PBE0 edges for the vibrating glass. The channel is two mirrored halves, whose backs are capped with hydrogen and face each other across a gap.", "check_against_measurements": {"summary": "Barriers for holes were compared with 18 photoemission values from three groups, mostly of simple oxides on GaN. A change of insulator within one group's values was 0.63 eV off, against 1.03 eV for predicting no change, but among the metal oxides alone it was hardly better than predicting no change. Barriers for electrons failed the same check (1.6 eV off, no better than no change), and oxynitrides, the interface's own dipole and the other properties are unchecked.", "properties": {"barrier for holes": {"bar": "missed, with an error in a change of 0.63 eV, where 0.5 was allowed and predicting no change gives 1.03", "least_change_taken_as_resolved": "0.65 eV"}}, "failed": {"barrier for electrons": "an error in a change of 1.63 eV, against a bar of 0.50 and 1.60 for predicting no change"}}, "known_limit": "Against 12 measured cases on GaN and SiC, ten of this method's conduction edges were within about 0.8 eV, as often high as low. MgO's was about 3 eV too low, and that of an oxide of Al and Ti 1.5 eV too high. So a change in the barrier for electrons between insulators was no better than predicting none. Where our DFT code holds a lanthanide's 4f shell in the core, it uses pslibrary's PAW files with an added f projector. That projector was set by agreement with VASP, so a repeat in VASP isn't wholly independent.", "caveats": ["The learned potential treated Er as Y. DFT has Er with its 4f shell in the core, so the edges leave out any 4f levels.", "By our own rule, a cell is partly crystallised if its cations' strongest Bragg peak is over half a perfect crystal's. Glassy ones have 0.15 to 0.4 of it, and some lie between.", "The hybrid's gaps of these glasses can miss those of real films by about 2 eV either way. Silica's is 9.9 eV against a measured 8.9 (Afanas'ev and Stesmans, 2000), and MgO's barriers on GaN are 2.3 eV for holes and 0.1 for electrons, against a measured 1.2 and 2.8 (Supardan and colleagues, 2019)."], "quench_ps": 13.8, "partly_crystallised": false, "strongest_bragg_peak_of_the_cations": 0.261, "barriers_ev": {"electrons": 0.897, "holes": 1.83}, "r2scan_gap_at_one_k_point_ev": 2.295, "largest_force_left_ev_angstrom": 0.068, "structure_from_learned_potential": {"lattice_angstrom": [[9.567, 5.524, 0.0], [-9.567, 5.524, 0.0], [0.0, 0.0, 47.591]], "sites_fractional": [["Ga", 0.0012, 0.5, 0.5883], ["Ga", 0.1672, 0.8374, 0.5922], ["Ga", 0.9965, 0.001, 0.5895], ["Ga", 0.1698, 0.3361, 0.5891], ["Ga", 0.3292, 0.6646, 0.5902], ["Ga", 0.3365, 0.1712, 0.5906], ["Ga", 0.5009, 0.5008, 0.5897], ["Ga", 0.6681, 0.8323, 0.5882], ["Ga", 0.5024, 0.9979, 0.5908], ["Ga", 0.6685, 0.3356, 0.5877], ["Ga", 0.8389, 0.6692, 0.5881], ["Ga", 0.8353, 0.1674, 0.5885], ["N", 0.1648, 0.6704, 0.5764], ["N", 0.3377, 0.0036, 0.5778], ["N", 0.1695, 0.1694, 0.5767], ["N", 0.3351, 0.503, 0.5757], ["N", 0.4967, 0.8313, 0.5766], ["N", 0.5008, 0.3339, 0.5757], ["N", 0.6689, 0.6652, 0.576], ["N", 0.8312, 0.0002, 0.5749], ["N", 0.6649, 0.1652, 0.5763], ["N", 0.8355, 0.4989, 0.5747], ["N", 0.0044, 0.838, 0.5757], ["N", 0.0029, 0.3343, 0.5758], ["Ga", 0.1666, 0.668, 0.5355], ["Ga", 0.3339, 0.0005, 0.5361], ["Ga", 0.1672, 0.1669, 0.5355], ["Ga", 0.3339, 0.5009, 0.5351], ["Ga", 0.499, 0.8332, 0.5354], ["Ga", 0.4996, 0.3331, 0.535], ["Ga", 0.6668, 0.6661, 0.5351], ["Ga", 0.8334, 0.9999, 0.5346], ["Ga", 0.666, 0.1659, 0.5352], ["Ga", 0.8338, 0.4999, 0.5344], ["Ga", 0.0014, 0.8342, 0.5353], ["Ga", 0.0007, 0.3335, 0.5348], ["N", 0.0, 0.5, 0.5215], ["N", 0.1667, 0.8333, 0.5215], ["N", 0.0, 0.0, 0.5215], ["N", 0.1667, 0.3333, 0.5215], ["N", 0.3333, 0.6667, 0.5215], ["N", 0.3333, 0.1667, 0.5215], ["N", 0.5, 0.5, 0.5215], ["N", 0.6667, 0.8333, 0.5215], ["N", 0.5, 0.0, 0.5215], ["N", 0.6667, 0.3333, 0.5215], ["N", 0.8333, 0.6667, 0.5215], ["N", 0.8333, 0.1667, 0.5215], ["Ga", 0.0, 0.5, 0.4804], ["Ga", 0.1667, 0.8333, 0.4804], ["Ga", 0.0, 0.0, 0.4804], ["Ga", 0.1667, 0.3333, 0.4804], ["Ga", 0.3333, 0.6667, 0.4804], ["Ga", 0.3333, 0.1667, 0.4804], ["Ga", 0.5, 0.5, 0.4804], ["Ga", 0.6667, 0.8333, 0.4804], ["Ga", 0.5, 0.0, 0.4804], ["Ga", 0.6667, 0.3333, 0.4804], ["Ga", 0.8333, 0.6667, 0.4804], ["Ga", 0.8333, 0.1667, 0.4804], ["N", 0.1667, 0.6667, 0.467], ["N", 0.3333, 1.0, 0.467], ["N", 0.1667, 0.1667, 0.467], ["N", 0.3333, 0.5, 0.467], ["N", 0.5, 0.8333, 0.467], ["N", 0.5, 0.3333, 0.467], ["N", 0.6667, 0.6667, 0.467], ["N", 0.8333, 1.0, 0.467], ["N", 0.6667, 0.1667, 0.467], ["N", 0.8333, 0.5, 0.467], ["N", 0.0, 0.8333, 0.467], ["N", 1.0, 0.3333, 0.467], ["Ga", 0.1667, 0.6667, 0.4258], ["Ga", 0.3333, 1.0, 0.4258], ["Ga", 0.1667, 0.1667, 0.4258], ["Ga", 0.3333, 0.5, 0.4258], ["Ga", 0.5, 0.8333, 0.4258], ["Ga", 0.5, 0.3333, 0.4258], ["Ga", 0.6667, 0.6667, 0.4258], ["Ga", 0.8333, 1.0, 0.4258], ["Ga", 0.6667, 0.1667, 0.4258], ["Ga", 0.8333, 0.5, 0.4258], ["Ga", 0.0, 0.8333, 0.4258], ["Ga", 1.0, 0.3333, 0.4258], ["N", 0.0, 0.5, 0.4124], ["N", 0.1667, 0.8333, 0.4124], ["N", 0.0, 0.0, 0.4124], ["N", 0.1667, 0.3333, 0.4124], ["N", 0.3333, 0.6667, 0.4124], ["N", 0.3333, 0.1667, 0.4124], ["N", 0.5, 0.5, 0.4124], ["N", 0.6667, 0.8333, 0.4124], ["N", 0.5, 0.0, 0.4124], ["N", 0.6667, 0.3333, 0.4124], ["N", 0.8333, 0.6667, 0.4124], ["N", 0.8333, 0.1667, 0.4124], ["Ga", 0.0, 0.5, 0.3713], ["Ga", 0.1667, 0.8333, 0.3713], ["Ga", 0.0, 0.0, 0.3713], ["Ga", 0.1667, 0.3333, 0.3713], ["Ga", 0.3333, 0.6667, 0.3713], ["Ga", 0.3333, 0.1667, 0.3713], ["Ga", 0.5, 0.5, 0.3713], ["Ga", 0.6667, 0.8333, 0.3713], ["Ga", 0.5, 0.0, 0.3713], ["Ga", 0.6667, 0.3333, 0.3713], ["Ga", 0.8333, 0.6667, 0.3713], ["Ga", 0.8333, 0.1667, 0.3713], ["N", 0.1667, 0.6667, 0.3578], ["N", 0.3333, 1.0, 0.3578], ["N", 0.1667, 0.1667, 0.3578], ["N", 0.3333, 0.5, 0.3578], ["N", 0.5, 0.8333, 0.3578], ["N", 0.5, 0.3333, 0.3578], ["N", 0.6667, 0.6667, 0.3578], ["N", 0.8333, 1.0, 0.3578], ["N", 0.6667, 0.1667, 0.3578], ["N", 0.8333, 0.5, 0.3578], ["N", 0.0, 0.8333, 0.3578], ["N", 1.0, 0.3333, 0.3578], ["H", 0.3333, 1.0, 0.3364], ["H", 0.1667, 0.1667, 0.3364], ["H", 0.3333, 0.5, 0.3364], ["H", 0.5, 0.8333, 0.3364], ["H", 0.6667, 0.6667, 0.3364], ["H", 0.6667, 0.1667, 0.3364], ["H", 0.8333, 0.5, 0.3364], ["H", 0.0, 0.8333, 0.3364], ["H", 1.0, 0.3333, 0.3364], ["Ga", 0.0007, 0.4983, 0.0063], ["Ga", 0.167, 0.8332, 0.996], ["Ga", 0.0, 0.9983, 0.0011], ["Ga", 0.1671, 0.3292, 0.9982], ["Ga", 0.3388, 0.6654, 0.0011], ["Ga", 0.3317, 0.1648, 0.0002], ["Ga", 0.5035, 0.4987, 0.9991], ["Ga", 0.6697, 0.8357, 0.002], ["Ga", 0.4989, 0.9992, 0.9977], ["Ga", 0.6665, 0.3311, 0.0014], ["Ga", 0.8319, 0.6627, 0.0001], ["Ga", 0.8321, 0.1635, 0.9993], ["N", 0.1691, 0.6669, 0.0122], ["N", 0.3309, 0.9954, 0.0127], ["N", 0.1666, 0.1651, 0.0138], ["N", 0.3333, 0.495, 0.0127], ["N", 0.5, 0.8362, 0.0139], ["N", 0.5002, 0.3334, 0.0139], ["N", 0.6675, 0.6651, 0.0141], ["N", 0.8358, 0.0011, 0.0146], ["N", 0.6664, 0.1632, 0.013], ["N", 0.8335, 0.4965, 0.0145], ["N", 0.0015, 0.8308, 0.0126], ["N", 0.001, 0.3316, 0.0134], ["Ga", 0.1688, 0.6691, 0.0546], ["Ga", 0.333, 0.9989, 0.0536], ["Ga", 0.167, 0.1666, 0.0544], ["Ga", 0.3335, 0.4985, 0.054], ["Ga", 0.5005, 0.835, 0.0546], ["Ga", 0.4993, 0.3334, 0.0545], ["Ga", 0.6664, 0.666, 0.0546], ["Ga", 0.8338, 0.0002, 0.0549], ["Ga", 0.6662, 0.1652, 0.054], ["Ga", 0.8319, 0.4996, 0.0555], ["Ga", 0.0009, 0.8333, 0.0538], ["Ga", 0.0002, 0.3313, 0.0548], ["N", 0.0, 0.5, 0.068], ["N", 0.1667, 0.8333, 0.068], ["N", 0.0, 0.0, 0.068], ["N", 0.1667, 0.3333, 0.068], ["N", 0.3333, 0.6667, 0.068], ["N", 0.3333, 0.1667, 0.068], ["N", 0.5, 0.5, 0.068], ["N", 0.6667, 0.8333, 0.068], ["N", 0.5, 0.0, 0.068], ["N", 0.6667, 0.3333, 0.068], ["N", 0.8333, 0.6667, 0.068], ["N", 0.8333, 0.1667, 0.068], ["Ga", 0.0, 0.5, 0.1091], ["Ga", 0.1667, 0.8333, 0.1091], ["Ga", 0.0, 0.0, 0.1091], ["Ga", 0.1667, 0.3333, 0.1091], ["Ga", 0.3333, 0.6667, 0.1091], ["Ga", 0.3333, 0.1667, 0.1091], ["Ga", 0.5, 0.5, 0.1091], ["Ga", 0.6667, 0.8333, 0.1091], ["Ga", 0.5, 0.0, 0.1091], ["Ga", 0.6667, 0.3333, 0.1091], ["Ga", 0.8333, 0.6667, 0.1091], ["Ga", 0.8333, 0.1667, 0.1091], ["N", 0.1667, 0.6667, 0.1226], ["N", 0.3333, 1.0, 0.1226], ["N", 0.1667, 0.1667, 0.1226], ["N", 0.3333, 0.5, 0.1226], ["N", 0.5, 0.8333, 0.1226], ["N", 0.5, 0.3333, 0.1226], ["N", 0.6667, 0.6667, 0.1226], ["N", 0.8333, 1.0, 0.1226], ["N", 0.6667, 0.1667, 0.1226], ["N", 0.8333, 0.5, 0.1226], ["N", 0.0, 0.8333, 0.1226], ["N", 1.0, 0.3333, 0.1226], ["Ga", 0.1667, 0.6667, 0.1637], ["Ga", 0.3333, 1.0, 0.1637], ["Ga", 0.1667, 0.1667, 0.1637], ["Ga", 0.3333, 0.5, 0.1637], ["Ga", 0.5, 0.8333, 0.1637], ["Ga", 0.5, 0.3333, 0.1637], ["Ga", 0.6667, 0.6667, 0.1637], ["Ga", 0.8333, 1.0, 0.1637], ["Ga", 0.6667, 0.1667, 0.1637], ["Ga", 0.8333, 0.5, 0.1637], ["Ga", 0.0, 0.8333, 0.1637], ["Ga", 1.0, 0.3333, 0.1637], ["N", 0.0, 0.5, 0.1772], ["N", 0.1667, 0.8333, 0.1772], ["N", 0.0, 0.0, 0.1772], ["N", 0.1667, 0.3333, 0.1772], ["N", 0.3333, 0.6667, 0.1772], ["N", 0.3333, 0.1667, 0.1772], ["N", 0.5, 0.5, 0.1772], ["N", 0.6667, 0.8333, 0.1772], ["N", 0.5, 0.0, 0.1772], ["N", 0.6667, 0.3333, 0.1772], ["N", 0.8333, 0.6667, 0.1772], ["N", 0.8333, 0.1667, 0.1772], ["Ga", 0.0, 0.5, 0.2183], ["Ga", 0.1667, 0.8333, 0.2183], ["Ga", 0.0, 0.0, 0.2183], ["Ga", 0.1667, 0.3333, 0.2183], ["Ga", 0.3333, 0.6667, 0.2183], ["Ga", 0.3333, 0.1667, 0.2183], ["Ga", 0.5, 0.5, 0.2183], ["Ga", 0.6667, 0.8333, 0.2183], ["Ga", 0.5, 0.0, 0.2183], ["Ga", 0.6667, 0.3333, 0.2183], ["Ga", 0.8333, 0.6667, 0.2183], ["Ga", 0.8333, 0.1667, 0.2183], ["N", 0.1667, 0.6667, 0.2317], ["N", 0.3333, 1.0, 0.2317], ["N", 0.1667, 0.1667, 0.2317], ["N", 0.3333, 0.5, 0.2317], ["N", 0.5, 0.8333, 0.2317], ["N", 0.5, 0.3333, 0.2317], ["N", 0.6667, 0.6667, 0.2317], ["N", 0.8333, 1.0, 0.2317], ["N", 0.6667, 0.1667, 0.2317], ["N", 0.8333, 0.5, 0.2317], ["N", 0.0, 0.8333, 0.2317], ["N", 1.0, 0.3333, 0.2317], ["H", 0.3333, 1.0, 0.2532], ["H", 0.1667, 0.1667, 0.2532], ["H", 0.3333, 0.5, 0.2532], ["H", 0.5, 0.8333, 0.2532], ["H", 0.6667, 0.6667, 0.2532], ["H", 0.6667, 0.1667, 0.2532], ["H", 0.8333, 0.5, 0.2532], ["H", 0.0, 0.8333, 0.2532], ["H", 1.0, 0.3333, 0.2532], ["O", 0.4779, 0.7872, 0.6715], ["O", 0.9908, 0.3356, 0.8032], ["O", 0.3645, 0.395, 0.7838], ["O", 0.3007, 0.7925, 0.726], ["O", 0.9601, 0.1112, 0.9122], ["O", 0.0769, 0.9443, 0.8949], ["Er", 0.1259, 0.9093, 0.794], ["O", 0.6622, 0.79, 0.8644], ["O", 0.7255, 0.0523, 0.8109], ["O", 0.9952, 0.0027, 0.9618], ["Er", 0.966, 0.8139, 0.9357], ["O", 0.3695, 0.6724, 0.9628], ["Ge", 0.7273, 0.2228, 0.8808], ["O", 0.6468, 0.6675, 0.7567], ["O", 0.2248, 0.2385, 0.8846], ["Ge", 0.8328, 0.225, 0.8221], ["Er", 0.1219, 0.9985, 0.6539], ["O", 0.8146, 0.1591, 0.6259], ["Er", 0.7019, 0.4951, 0.9287], ["Ge", 0.4811, 0.031, 0.8633], ["Ge", 0.5306, 0.6853, 0.9493], ["O", 0.6797, 0.4599, 0.7229], ["O", 0.7059, 0.9141, 0.7263], ["O", 0.2277, 0.218, 0.6721], ["O", 0.2453, 0.8015, 0.8861], ["O", 0.1868, 0.3599, 0.6284], ["O", 0.1862, 0.3299, 0.7241], ["O", 0.9731, 0.0404, 0.8533], ["O", 0.9445, 0.1183, 0.7544], ["Ge", 0.8895, 0.9918, 0.7297], ["O", 0.5266, 0.254, 0.9152], ["O", 0.346, 0.172, 0.9621], ["O", 0.348, 0.1897, 0.6308], ["O", 0.6505, 0.3249, 0.963], ["O", 0.015, 0.2916, 0.6727], ["O", 0.1951, 0.955, 0.7399], ["Ge", 0.9878, 0.5271, 0.8964], ["O", 0.3337, 0.4839, 0.6706], ["Er", 0.2754, 0.7438, 0.93], ["Ge", 0.0596, 0.0999, 0.8846], ["O", 0.4886, 0.0199, 0.9584], ["O", 0.1491, 0.5764, 0.676], ["O", 0.6615, 0.8368, 0.9641], ["Er", 0.535, 0.1788, 0.6584], ["O", 0.6467, 0.8088, 0.626], ["Ge", 0.3634, 0.3533, 0.6493], ["O", 0.485, 0.8024, 0.7682], ["O", 0.5725, 0.5123, 0.89], ["O", 0.0909, 0.8351, 0.6857], ["Ge", 0.6586, 0.5005, 0.688], ["Ge", 0.2943, 0.7184, 0.7598], ["O", 0.1311, 0.8524, 0.8379], ["Er", 0.5056, 0.01, 0.7914], ["Ge", 0.992, 0.1544, 0.9481], ["Ge", 0.4699, 0.6353, 0.6857], ["O", 0.4069, 0.352, 0.8324], ["O", 0.8145, 0.3656, 0.9029], ["Er", 0.4341, 0.2971, 0.8778], ["O", 0.7438, 0.0097, 0.6724], ["Er", 0.265, 0.7909, 0.6651], ["O", 0.2047, 0.5455, 0.7662], ["O", 0.4873, 0.484, 0.6276], ["Ge", 0.8381, 0.1871, 0.6616], ["Ge", 0.8434, 0.5019, 0.6399], ["O", 0.7842, 0.5432, 0.7768], ["Ge", 0.4952, 0.1779, 0.9485], ["Ge", 0.1781, 0.9024, 0.8726], ["Ge", 0.4316, 0.5107, 0.8145], ["Ge", 0.6201, 0.6897, 0.8936], ["Ge", 0.3601, 0.977, 0.7256], ["O", 0.2795, 0.8282, 0.7858], ["O", 0.8493, 0.1618, 0.9614], ["O", 0.5154, 0.9867, 0.6327], ["O", 0.493, 0.0691, 0.7485], ["O", 0.8197, 0.5339, 0.6749], ["O", 0.1067, 0.5445, 0.9219], ["O", 0.7381, 0.2538, 0.6747], ["O", 0.8799, 0.8216, 0.7991], ["O", 0.8838, 0.4006, 0.7561], ["O", 0.9856, 0.0031, 0.6267], ["Er", 0.7901, 0.9075, 0.8318], ["O", 0.8766, 0.6581, 0.6249], ["O", 0.2827, 0.6483, 0.628], ["O", 0.8523, 0.2174, 0.8585], ["O", 0.8389, 0.6375, 0.9629], ["O", 0.0406, 0.5374, 0.8621], ["O", 0.9858, 0.4739, 0.6287], ["O", 0.918, 0.6329, 0.9069], ["O", 0.1574, 0.8141, 0.9573], ["O", 0.6868, 0.3558, 0.6268], ["O", 0.1504, 0.1338, 0.7947], ["O", 0.7395, 0.7265, 0.921], ["Ge", 0.7392, 0.6683, 0.7861], ["O", 0.143, 0.301, 0.9603], ["Ge", 0.0468, 0.8246, 0.7204], ["O", 0.763, 0.3306, 0.8108], ["Ge", 0.5786, 0.7649, 0.7427], ["O", 0.3385, 0.5825, 0.8266], ["O", 0.3853, 0.0144, 0.6893], ["O", 0.5961, 0.2206, 0.8574], ["O", 0.6008, 0.0444, 0.8902], ["O", 0.1949, 0.8722, 0.6303], ["Ge", 0.6137, 0.9094, 0.6481], ["Er", 0.2053, 0.6788, 0.8346], ["Er", 0.1257, 0.3161, 0.7669], ["O", 0.3409, 0.062, 0.8711], ["O", 0.9145, 0.847, 0.7357], ["O", 0.4418, 0.6452, 0.7215], ["O", 0.5277, 0.5297, 0.9599], ["O", 0.9936, 0.6566, 0.7332], ["O", 0.4844, 0.6967, 0.914], ["Ge", 0.1123, 0.2392, 0.6947], ["O", 0.6339, 0.6447, 0.6849], ["O", 0.034, 0.6195, 0.8031], ["Ge", 0.1672, 0.4907, 0.6476], ["O", 0.3743, 0.1073, 0.8018], ["Ge", 0.9187, 0.4538, 0.7923], ["Ge", 0.8316, 0.5142, 0.742], ["Ge", 0.3267, 0.2341, 0.8028], ["O", 0.5065, 0.3552, 0.6746], ["O", 0.9933, 0.0554, 0.6984], ["O", 0.4371, 0.9143, 0.8362], ["O", 0.6152, 0.6279, 0.8135]]}, "structure_after_r2scan": {"lattice_angstrom": [[9.567, 5.524, 0.0], [-9.567, 5.524, 0.0], [0.0, 0.0, 47.591]], "sites_fractional": [["Ga", 0.9993, 0.5002, 0.5874], ["Ga", 0.167, 0.8376, 0.5926], ["Ga", 0.9971, 0.0013, 0.5901], ["Ga", 0.1678, 0.3373, 0.5897], ["Ga", 0.3287, 0.6659, 0.5901], ["Ga", 0.3358, 0.1714, 0.5913], ["Ga", 0.499, 0.5001, 0.59], ["Ga", 0.667, 0.8319, 0.5882], ["Ga", 0.5014, 0.9978, 0.591], ["Ga", 0.6669, 0.3348, 0.5878], ["Ga", 0.8375, 0.6698, 0.5881], ["Ga", 0.8348, 0.1676, 0.589], ["N", 0.1639, 0.6707, 0.5764], ["N", 0.337, 0.0039, 0.5781], ["N", 0.1696, 0.1709, 0.5772], ["N", 0.3341, 0.5035, 0.576], ["N", 0.4965, 0.8321, 0.5766], ["N", 0.4997, 0.3337, 0.576], ["N", 0.6672, 0.6647, 0.5761], ["N", 0.8314, 0.0004, 0.5754], ["N", 0.6645, 0.165, 0.5765], ["N", 0.8336, 0.499, 0.5748], ["N", 0.0041, 0.8378, 0.576], ["N", 0.001, 0.3342, 0.5757], ["Ga", 0.1666, 0.6683, 0.5353], ["Ga", 0.3338, 0.0006, 0.5362], ["Ga", 0.1674, 0.1673, 0.5358], ["Ga", 0.3335, 0.5007, 0.5352], ["Ga", 0.4991, 0.8333, 0.5353], ["Ga", 0.4993, 0.3331, 0.5351], ["Ga", 0.6665, 0.6659, 0.5351], ["Ga", 0.8336, 0.0001, 0.5349], ["Ga", 0.6659, 0.1658, 0.5353], ["Ga", 0.8334, 0.5, 0.5343], ["Ga", 0.0015, 0.8344, 0.5354], ["Ga", 0.0004, 0.3332, 0.5348], ["N", 0.0, 0.5, 0.5215], ["N", 0.1667, 0.8333, 0.5215], ["N", 0.0, 0.0, 0.5215], ["N", 0.1667, 0.3333, 0.5215], ["N", 0.3333, 0.6667, 0.5215], ["N", 0.3333, 0.1667, 0.5215], ["N", 0.5, 0.5, 0.5215], ["N", 0.6667, 0.8333, 0.5215], ["N", 0.5, 0.0, 0.5215], ["N", 0.6667, 0.3333, 0.5215], ["N", 0.8333, 0.6667, 0.5215], ["N", 0.8333, 0.1667, 0.5215], ["Ga", 0.0, 0.5, 0.4804], ["Ga", 0.1667, 0.8333, 0.4804], ["Ga", 0.0, 0.0, 0.4804], ["Ga", 0.1667, 0.3333, 0.4804], ["Ga", 0.3333, 0.6667, 0.4804], ["Ga", 0.3333, 0.1667, 0.4804], ["Ga", 0.5, 0.5, 0.4804], ["Ga", 0.6667, 0.8333, 0.4804], ["Ga", 0.5, 0.0, 0.4804], ["Ga", 0.6667, 0.3333, 0.4804], ["Ga", 0.8333, 0.6667, 0.4804], ["Ga", 0.8333, 0.1667, 0.4804], ["N", 0.1667, 0.6667, 0.467], ["N", 0.3333, 1.0, 0.467], ["N", 0.1667, 0.1667, 0.467], ["N", 0.3333, 0.5, 0.467], ["N", 0.5, 0.8333, 0.467], ["N", 0.5, 0.3333, 0.467], ["N", 0.6667, 0.6667, 0.467], ["N", 0.8333, 1.0, 0.467], ["N", 0.6667, 0.1667, 0.467], ["N", 0.8333, 0.5, 0.467], ["N", 0.0, 0.8333, 0.467], ["N", 1.0, 0.3333, 0.467], ["Ga", 0.1667, 0.6667, 0.4258], ["Ga", 0.3333, 1.0, 0.4258], ["Ga", 0.1667, 0.1667, 0.4258], ["Ga", 0.3333, 0.5, 0.4258], ["Ga", 0.5, 0.8333, 0.4258], ["Ga", 0.5, 0.3333, 0.4258], ["Ga", 0.6667, 0.6667, 0.4258], ["Ga", 0.8333, 1.0, 0.4258], ["Ga", 0.6667, 0.1667, 0.4258], ["Ga", 0.8333, 0.5, 0.4258], ["Ga", 0.0, 0.8333, 0.4258], ["Ga", 1.0, 0.3333, 0.4258], ["N", 0.0, 0.5, 0.4124], ["N", 0.1667, 0.8333, 0.4124], ["N", 0.0, 0.0, 0.4124], ["N", 0.1667, 0.3333, 0.4124], ["N", 0.3333, 0.6667, 0.4124], ["N", 0.3333, 0.1667, 0.4124], ["N", 0.5, 0.5, 0.4124], ["N", 0.6667, 0.8333, 0.4124], ["N", 0.5, 0.0, 0.4124], ["N", 0.6667, 0.3333, 0.4124], ["N", 0.8333, 0.6667, 0.4124], ["N", 0.8333, 0.1667, 0.4124], ["Ga", 0.0, 0.5, 0.3713], ["Ga", 0.1667, 0.8333, 0.3713], ["Ga", 0.0, 0.0, 0.3713], ["Ga", 0.1667, 0.3333, 0.3713], ["Ga", 0.3333, 0.6667, 0.3713], ["Ga", 0.3333, 0.1667, 0.3713], ["Ga", 0.5, 0.5, 0.3713], ["Ga", 0.6667, 0.8333, 0.3713], ["Ga", 0.5, 0.0, 0.3713], ["Ga", 0.6667, 0.3333, 0.3713], ["Ga", 0.8333, 0.6667, 0.3713], ["Ga", 0.8333, 0.1667, 0.3713], ["N", 0.1667, 0.6667, 0.3578], ["N", 0.3333, 1.0, 0.3578], ["N", 0.1667, 0.1667, 0.3578], ["N", 0.3333, 0.5, 0.3578], ["N", 0.5, 0.8333, 0.3578], ["N", 0.5, 0.3333, 0.3578], ["N", 0.6667, 0.6667, 0.3578], ["N", 0.8333, 1.0, 0.3578], ["N", 0.6667, 0.1667, 0.3578], ["N", 0.8333, 0.5, 0.3578], ["N", 0.0, 0.8333, 0.3578], ["N", 1.0, 0.3333, 0.3578], ["H", 0.3333, 1.0, 0.3364], ["H", 0.1667, 0.1667, 0.3364], ["H", 0.3333, 0.5, 0.3364], ["H", 0.5, 0.8333, 0.3364], ["H", 0.6667, 0.6667, 0.3364], ["H", 0.6667, 0.1667, 0.3364], ["H", 0.8333, 0.5, 0.3364], ["H", 0.0, 0.8333, 0.3364], ["H", 1.0, 0.3333, 0.3364], ["Ga", 0.9997, 0.4987, 0.0061], ["Ga", 0.1655, 0.8339, 0.9962], ["Ga", 0.9992, 0.9988, 0.0006], ["Ga", 0.166, 0.3296, 0.9981], ["Ga", 0.337, 0.6662, 0.0012], ["Ga", 0.3312, 0.1657, 0.9999], ["Ga", 0.5027, 0.4993, 0.9989], ["Ga", 0.6684, 0.8358, 0.0017], ["Ga", 0.498, 0.0003, 0.9976], ["Ga", 0.6661, 0.3323, 0.0011], ["Ga", 0.831, 0.6635, 0.9998], ["Ga", 0.8311, 0.164, 0.9993], ["N", 0.1681, 0.6677, 0.0122], ["N", 0.3303, 0.9964, 0.0126], ["N", 0.1659, 0.1654, 0.0136], ["N", 0.3326, 0.4959, 0.0125], ["N", 0.4992, 0.8369, 0.0138], ["N", 0.4998, 0.3342, 0.0137], ["N", 0.6667, 0.6657, 0.014], ["N", 0.8347, 0.001, 0.0143], ["N", 0.6655, 0.1642, 0.0129], ["N", 0.8328, 0.4976, 0.0143], ["N", 0.0004, 0.8315, 0.0125], ["N", 0.0004, 0.3322, 0.0134], ["Ga", 0.1685, 0.6692, 0.0546], ["Ga", 0.3331, 0.9993, 0.0536], ["Ga", 0.1669, 0.1665, 0.0543], ["Ga", 0.3333, 0.4985, 0.0539], ["Ga", 0.5004, 0.8353, 0.0545], ["Ga", 0.4994, 0.3337, 0.0544], ["Ga", 0.6664, 0.6662, 0.0545], ["Ga", 0.8337, 0.0001, 0.0548], ["Ga", 0.6661, 0.1654, 0.054], ["Ga", 0.8318, 0.4997, 0.0554], ["Ga", 0.0007, 0.8334, 0.0538], ["Ga", 0.0002, 0.3314, 0.0548], ["N", 0.0, 0.5, 0.068], ["N", 0.1667, 0.8333, 0.068], ["N", 0.0, 0.0, 0.068], ["N", 0.1667, 0.3333, 0.068], ["N", 0.3333, 0.6667, 0.068], ["N", 0.3333, 0.1667, 0.068], ["N", 0.5, 0.5, 0.068], ["N", 0.6667, 0.8333, 0.068], ["N", 0.5, 0.0, 0.068], ["N", 0.6667, 0.3333, 0.068], ["N", 0.8333, 0.6667, 0.068], ["N", 0.8333, 0.1667, 0.068], ["Ga", 0.0, 0.5, 0.1091], ["Ga", 0.1667, 0.8333, 0.1091], ["Ga", 0.0, 0.0, 0.1091], ["Ga", 0.1667, 0.3333, 0.1091], ["Ga", 0.3333, 0.6667, 0.1091], ["Ga", 0.3333, 0.1667, 0.1091], ["Ga", 0.5, 0.5, 0.1091], ["Ga", 0.6667, 0.8333, 0.1091], ["Ga", 0.5, 0.0, 0.1091], ["Ga", 0.6667, 0.3333, 0.1091], ["Ga", 0.8333, 0.6667, 0.1091], ["Ga", 0.8333, 0.1667, 0.1091], ["N", 0.1667, 0.6667, 0.1226], ["N", 0.3333, 1.0, 0.1226], ["N", 0.1667, 0.1667, 0.1226], ["N", 0.3333, 0.5, 0.1226], ["N", 0.5, 0.8333, 0.1226], ["N", 0.5, 0.3333, 0.1226], ["N", 0.6667, 0.6667, 0.1226], ["N", 0.8333, 1.0, 0.1226], ["N", 0.6667, 0.1667, 0.1226], ["N", 0.8333, 0.5, 0.1226], ["N", 0.0, 0.8333, 0.1226], ["N", 1.0, 0.3333, 0.1226], ["Ga", 0.1667, 0.6667, 0.1637], ["Ga", 0.3333, 1.0, 0.1637], ["Ga", 0.1667, 0.1667, 0.1637], ["Ga", 0.3333, 0.5, 0.1637], ["Ga", 0.5, 0.8333, 0.1637], ["Ga", 0.5, 0.3333, 0.1637], ["Ga", 0.6667, 0.6667, 0.1637], ["Ga", 0.8333, 1.0, 0.1637], ["Ga", 0.6667, 0.1667, 0.1637], ["Ga", 0.8333, 0.5, 0.1637], ["Ga", 0.0, 0.8333, 0.1637], ["Ga", 1.0, 0.3333, 0.1637], ["N", 0.0, 0.5, 0.1772], ["N", 0.1667, 0.8333, 0.1772], ["N", 0.0, 0.0, 0.1772], ["N", 0.1667, 0.3333, 0.1772], ["N", 0.3333, 0.6667, 0.1772], ["N", 0.3333, 0.1667, 0.1772], ["N", 0.5, 0.5, 0.1772], ["N", 0.6667, 0.8333, 0.1772], ["N", 0.5, 0.0, 0.1772], ["N", 0.6667, 0.3333, 0.1772], ["N", 0.8333, 0.6667, 0.1772], ["N", 0.8333, 0.1667, 0.1772], ["Ga", 0.0, 0.5, 0.2183], ["Ga", 0.1667, 0.8333, 0.2183], ["Ga", 0.0, 0.0, 0.2183], ["Ga", 0.1667, 0.3333, 0.2183], ["Ga", 0.3333, 0.6667, 0.2183], ["Ga", 0.3333, 0.1667, 0.2183], ["Ga", 0.5, 0.5, 0.2183], ["Ga", 0.6667, 0.8333, 0.2183], ["Ga", 0.5, 0.0, 0.2183], ["Ga", 0.6667, 0.3333, 0.2183], ["Ga", 0.8333, 0.6667, 0.2183], ["Ga", 0.8333, 0.1667, 0.2183], ["N", 0.1667, 0.6667, 0.2317], ["N", 0.3333, 1.0, 0.2317], ["N", 0.1667, 0.1667, 0.2317], ["N", 0.3333, 0.5, 0.2317], ["N", 0.5, 0.8333, 0.2317], ["N", 0.5, 0.3333, 0.2317], ["N", 0.6667, 0.6667, 0.2317], ["N", 0.8333, 1.0, 0.2317], ["N", 0.6667, 0.1667, 0.2317], ["N", 0.8333, 0.5, 0.2317], ["N", 0.0, 0.8333, 0.2317], ["N", 1.0, 0.3333, 0.2317], ["H", 0.3333, 1.0, 0.2532], ["H", 0.1667, 0.1667, 0.2532], ["H", 0.3333, 0.5, 0.2532], ["H", 0.5, 0.8333, 0.2532], ["H", 0.6667, 0.6667, 0.2532], ["H", 0.6667, 0.1667, 0.2532], ["H", 0.8333, 0.5, 0.2532], ["H", 0.0, 0.8333, 0.2532], ["H", 1.0, 0.3333, 0.2532], ["O", 0.4753, 0.7839, 0.672], ["O", 0.9915, 0.326, 0.8032], ["O", 0.3713, 0.4023, 0.785], ["O", 0.2991, 0.792, 0.7273], ["O", 0.9586, 0.116, 0.9119], ["O", 0.0716, 0.9463, 0.8948], ["Er", 0.133, 0.9219, 0.7947], ["O", 0.6591, 0.7879, 0.8647], ["O", 0.7202, 0.0443, 0.8121], ["O", 0.9914, 0.0003, 0.9613], ["Er", 0.9627, 0.8136, 0.9354], ["O", 0.3632, 0.6745, 0.9625], ["Ge", 0.7259, 0.2276, 0.8807], ["O", 0.652, 0.6772, 0.7576], ["O", 0.2212, 0.2402, 0.8831], ["Ge", 0.8325, 0.2182, 0.8222], ["Er", 0.1286, 0.0011, 0.6543], ["O", 0.8181, 0.1622, 0.6266], ["Er", 0.7035, 0.4989, 0.9285], ["Ge", 0.4785, 0.037, 0.8634], ["Ge", 0.522, 0.6833, 0.9495], ["O", 0.6828, 0.4605, 0.724], ["O", 0.7098, 0.9255, 0.7286], ["O", 0.2243, 0.2176, 0.6722], ["O", 0.2422, 0.8085, 0.8878], ["O", 0.1753, 0.3651, 0.6286], ["O", 0.1873, 0.3295, 0.7251], ["O", 0.9657, 0.0401, 0.8531], ["O", 0.9522, 0.1217, 0.7568], ["Ge", 0.8936, 0.9985, 0.7313], ["O", 0.5264, 0.258, 0.915], ["O", 0.3466, 0.1753, 0.9618], ["O", 0.3489, 0.1874, 0.6319], ["O", 0.6513, 0.3292, 0.9626], ["O", 0.0078, 0.2916, 0.6747], ["O", 0.1968, 0.9579, 0.7407], ["Ge", 0.9893, 0.5316, 0.8967], ["O", 0.3403, 0.4808, 0.6724], ["Er", 0.2699, 0.7492, 0.9308], ["Ge", 0.0555, 0.1022, 0.8842], ["O", 0.487, 0.022, 0.9583], ["O", 0.1516, 0.58, 0.6757], ["O", 0.6563, 0.8343, 0.9638], ["Er", 0.5325, 0.1744, 0.6585], ["O", 0.6436, 0.8071, 0.6259], ["Ge", 0.3702, 0.3542, 0.6517], ["O", 0.4832, 0.804, 0.7695], ["O", 0.573, 0.5116, 0.8909], ["O", 0.0951, 0.8402, 0.6864], ["Ge", 0.6607, 0.4993, 0.6892], ["Ge", 0.2917, 0.718, 0.7611], ["O", 0.1317, 0.8553, 0.838], ["Er", 0.5023, 0.0064, 0.7923], ["Ge", 0.9892, 0.1537, 0.9479], ["Ge", 0.472, 0.6345, 0.6867], ["O", 0.4149, 0.3617, 0.8336], ["O", 0.8146, 0.3705, 0.9027], ["Er", 0.431, 0.3002, 0.8787], ["O", 0.7424, 0.0043, 0.6724], ["Er", 0.2672, 0.7936, 0.6654], ["O", 0.2048, 0.5443, 0.7672], ["O", 0.4827, 0.4795, 0.6278], ["Ge", 0.8347, 0.183, 0.6625], ["Ge", 0.838, 0.5014, 0.6399], ["O", 0.7853, 0.5474, 0.7779], ["Ge", 0.496, 0.1815, 0.9482], ["Ge", 0.1757, 0.9065, 0.8728], ["Ge", 0.4371, 0.52, 0.8154], ["Ge", 0.6207, 0.6895, 0.8941], ["Ge", 0.361, 0.9768, 0.7265], ["O", 0.2769, 0.8292, 0.7871], ["O", 0.8467, 0.1614, 0.9613], ["O", 0.513, 0.9849, 0.6333], ["O", 0.4905, 0.0669, 0.7502], ["O", 0.8198, 0.5301, 0.6753], ["O", 0.1068, 0.5507, 0.9227], ["O", 0.7294, 0.2443, 0.6753], ["O", 0.8877, 0.8284, 0.8], ["O", 0.8873, 0.4041, 0.7566], ["O", 0.9925, 0.0031, 0.6273], ["Er", 0.7856, 0.9019, 0.8321], ["O", 0.8671, 0.6559, 0.6253], ["O", 0.2821, 0.6551, 0.6279], ["O", 0.8517, 0.2217, 0.8588], ["O", 0.8375, 0.6393, 0.9625], ["O", 0.0473, 0.5443, 0.8629], ["O", 0.9841, 0.4787, 0.6284], ["O", 0.917, 0.6352, 0.9071], ["O", 0.1527, 0.815, 0.9574], ["O", 0.6838, 0.3521, 0.6272], ["O", 0.1622, 0.141, 0.7951], ["O", 0.7437, 0.7285, 0.9206], ["Ge", 0.7461, 0.6764, 0.7865], ["O", 0.141, 0.2996, 0.9602], ["Ge", 0.0481, 0.8292, 0.721], ["O", 0.7654, 0.3251, 0.8104], ["Ge", 0.5811, 0.7726, 0.7438], ["O", 0.3417, 0.591, 0.8269], ["O", 0.3879, 0.0131, 0.6901], ["O", 0.594, 0.2263, 0.8576], ["O", 0.5989, 0.0499, 0.89], ["O", 0.1944, 0.8714, 0.631], ["Ge", 0.6099, 0.9054, 0.6485], ["Er", 0.2062, 0.6837, 0.8349], ["Er", 0.1346, 0.3172, 0.7677], ["O", 0.3378, 0.0674, 0.8711], ["O", 0.9163, 0.8516, 0.7364], ["O", 0.4471, 0.6515, 0.7224], ["O", 0.5236, 0.5295, 0.9596], ["O", 0.9946, 0.6614, 0.7341], ["O", 0.4836, 0.6952, 0.9139], ["Ge", 0.1122, 0.2434, 0.6952], ["O", 0.6367, 0.6437, 0.6859], ["O", 0.0367, 0.6122, 0.8045], ["Ge", 0.1548, 0.4966, 0.6455], ["O", 0.3815, 0.1128, 0.803], ["Ge", 0.9247, 0.4479, 0.7929], ["Ge", 0.8344, 0.5185, 0.7435], ["Ge", 0.3382, 0.2429, 0.8039], ["O", 0.5097, 0.3519, 0.6755], ["O", 0.993, 0.0599, 0.6997], ["O", 0.4311, 0.9165, 0.8369], ["O", 0.6212, 0.6387, 0.814]]}, "definitions": "The barrier for holes is the channel's valence edge less the insulator's, and that for electrons is the insulator's conduction edge less the channel's. By our own rule, the glass's valence edge passes over one filled level for every 20 anions, which in oxides usually puts it 0.2 to 0.7 eV under the highest, and with nitrogen can put it further. Its conduction edge passes over up to as many empty levels that are spread over fewer than ten atoms.", "run_times": ["r²SCAN and HSE06 on the channel's crystal in our DFT code (4 atoms): 11 s on 16 vCPUs (Intel Xeon).", "melt, quench and vibrations of the glass with PET-MAD, 6 runs (114 atoms): 1,905 to 2,795 s each on 4 vCPUs (AMD EPYC).", "r²SCAN relaxation of the glass in our DFT code, 6 runs (114 atoms): 158 to 923 s each on 16 vCPUs (AMD EPYC, Intel Xeon).", "levels of the glass in our DFT code, once with HSE06 and twice with dielectric-dependent PBE0, 6 runs (114 atoms): 340 to 651 s each on 16 vCPUs (AMD EPYC, Intel Xeon).", "melt and quench of the insulator on the channel with PET-MAD, 10 runs (291 atoms): 856 to 1,694 s each on 16 vCPUs (AMD EPYC, Intel Xeon).", "r²SCAN relaxation of the stack in our DFT code, 10 runs (381 atoms): 420 to 1,597 s each on 16 vCPUs (AMD EPYC, Intel Xeon)."]}